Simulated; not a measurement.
{"formula": "Ga3AlP4", "space_group": "P-43m", "property": "a dopant's or impurity's charge states, levels and formation energy", "of": {"defect": "Ca on Al's site"}, "series": ["Guests on Al's site in Ga3AlP4 (P-43m)", "Ca on Al's site in different crystals"], "results": {"r²SCAN": {"method": {"name": "r²SCAN supercell at one k-point, searched from several starting structures in PBEsol, corrected for its size, and set against HSE06's band edges, with the energies of the states that are stable or nearly so from a larger supercell of 96 atoms", "program": "VASP 6.6.1 for the supercells and the alignment of the band edges, and our DFT code for the host's permittivities, gap in HSE06 and competing phases, with our own scripts for the search, the relaxations and the size correction", "known_error": "As it's run here, 23 levels of single acceptors were 0.20 eV from measured ones on average, or 48% of their mean depth, and mostly too deep. It gave no value for 1 more, which may be the harder ones. The tests of the method as it's run here weren't blind: the calculation, and our rules for which values count, were refined after results on those cases had been seen, though nothing was fitted to them. With earlier builds and no larger supercell, a blind test missed our pass mark on 15 acceptors, whose depths were 0.20 eV from measured ones on average (75% of the mean depth), and mostly too large. Localised holes have come out as much as 0.8 eV too deep, which for Zn in Ga₂O₃ was 108% of the measured depth. Formation energies were checked only for 8 interstitial 3d metals in Si, and were 0.43 eV (16%) from measured ones on average, and mostly too low.", "formation_energies": "They are VASP's, all lowered by 0.04 eV, which is our DFT code's difference from it on single points at a charge of −1, each with its own elements. That is because VASP's PAW files here are lighter."}, "values": {"host_band_gap_in_HSE06_eV": 2.29, "stable_charges": [0, -1], "further_charges_may_be_stable": true, "transition_levels": [{"charges": "0/-1", "rests_on": "the carrier's orbital in the distorted cell without it, which avoids self-interaction", "above_valence_band_eV": 0.42, "below_conduction_band_eV": 1.86, "kind": "hole localised at the defect"}], "formation_energy_with_fermi_level_at_valence_band_top_eV": {"0": 3.07, "-1": 3.5}, "formation_energy_with_fermi_level_in_mid_gap_eV": 2.35, "growth_for_these_energies": {"favours_the_defect": "most", "chemical_potentials_from_elements_at_0_K_eV": {"Ca": -2.4, "Al": -1.25}, "in_equilibrium_with": ["solid AlP from the Materials Project", "solid Ca₅P₈ from the Materials Project", "solid Ca₃Al₂P₄ from the Materials Project"]}, "unpaired_electrons": {"0": 1, "-1": 0}}, "bader_charges": {"method": "Bader's partition of r²SCAN's density in our DFT code, on VASP's structures and spins, in units of e. They are usually much smaller than formal charges.", "by_the_cell's_charge": {"−1": {"guest": 1.4, "atom_that_it_replaces": 2.21, "nearest_neighbours": [{"element": "P", "count": 4, "mean_charge": -1.13, "in_the_perfect_crystal": -1.24}]}}}, "second_code": {"method": "Our DFT code repeated the stable states in r²SCAN as single points on VASP's structures and spins, with its own PAW files and its own energies of the elements. It then searched each for a lower electronic state, with the spin free and the atoms held. The structures, the band edges, any change in a larger supercell and any hydrogen-like estimate are taken from the first calculation, so those aren't checked. For a localised carrier only the closed shell at its structure was repeated, since its energy is taken from that.", "levels_above_valence_band": {"(0/−1)": {"VASP_eV": 0.42, "dft_eV": 0.41, "difference_as_percent_of_the_gap": -0.5}}, "formation_energy_from_the_elements_in_mid_gap": {"VASP_eV": 1.25, "dft_eV": 1.2, "difference_as_percent": -3.5}, "search_by_charge": {"−1": "It found no state more than 0.05 eV lower."}}}, "HSE06": {"method": {"name": "HSE06 supercell at one k-point, with the atoms relaxed from where r²SCAN left them after a search in PBEsol, and corrected for its size, with r²SCAN's changes of energy in a larger supercell of 96 atoms", "program": "Our DFT code, after the semilocal runs in VASP 6.6.1, with our own scripts for the search, the relaxations and the size correction", "known_error": "As it's run here, 22 levels of single acceptors were 0.12 eV from measured ones on average, or 29% of their mean depth. It gave no value for 2 more, which may be the harder ones. The tests of the method as it's run here weren't blind: the calculation, and our rules for which values count, were refined after results on those cases had been seen, though nothing was fitted to them. It usually binds a localised hole less deeply than the study in r²SCAN does."}, "values": {"host_band_gap_eV": 2.29, "stable_charges": [0, -1], "further_charges_may_be_stable": true, "transition_levels": [{"charges": "0/-1", "above_valence_band_eV": 0.29, "below_conduction_band_eV": 2.0}], "capture_of_a_carrier": {"charge_before": 0, "captures": "electron", "zero_phonon_line_eV": 2.0, "relaxation_energy_eV": 0.32, "mean_phonon_energy_meV": 27, "huang_rhys_factor": 12.1, "classical_barrier_to_nonradiative_capture_eV": 2.19, "emission_peak_if_radiative_eV": 1.68, "emission_width_at_300_K_eV": 0.32}}}, "DD-RSH-CAM": {"method": {"name": "DD-RSH-CAM supercell at one k-point, with the atoms relaxed from where r²SCAN left them after a search in PBEsol, and corrected for its size, with r²SCAN's changes of energy in a larger supercell of 96 atoms", "program": "Our DFT code, after the semilocal runs in VASP 6.6.1, with our own scripts for the search, the relaxations and the size correction", "known_error": "As it's run here, 20 levels of single acceptors were 0.53 eV from measured ones on average, or 122% of their mean depth, and mostly too deep. We count that as a miss. It gave no value for 4 more, which may be the harder ones. The tests of the method as it's run here weren't blind: the calculation, and our rules for which values count, were refined after results on those cases had been seen, though nothing was fitted to them. Localised holes have come out over 1 eV too deep, which for Li in MgO is over 150% of the measured depth."}, "values": {"host_band_gap_eV": 2.37, "stable_charges": [0, -1], "further_charges_may_be_stable": true, "transition_levels": [{"charges": "0/-1", "above_valence_band_eV": 0.39, "below_conduction_band_eV": 1.98}]}}}, "formation_energy_from_the_elements_in_mid_gap": {"about": "The guest comes from its element at 0 K, and any atom that it replaces returns to its own, so no compound limits their chemical potentials. The Fermi level is in the middle of HSE06's gap, and each method has its own lowest charge there. The elements have r²SCAN's structures and magnetic orders in each method, but for weak moments and moves worth under 0.05 eV, and any change that r²SCAN found in a larger supercell is added in each. Unless it's noted otherwise, the r²SCAN and rev-vdW-DF2 values are VASP's, shifted by our DFT code's difference from it on single points in r²SCAN. The HSE06 value comes from the same code and supercells as its levels, with no dispersion forces. The rev-vdW-DF2 value comes from single points in VASP on r²SCAN's structures and spins, at each charge within 0.5 eV of the lowest in r²SCAN. HSE06's and rev-vdW-DF2's formation energies haven't been checked against measurements.", "r²SCAN": {"program": "VASP, shifted towards our DFT code", "charge": -1, "energy_eV": 1.2}, "HSE06": {"program": "our DFT code", "charge": -1, "energy_eV": 1.36, "by_charge_with_fermi_level_at_valence_band_top_eV": {"0": 2.22, "−1": 2.51}}, "rev-vdW-DF2": {"program": "VASP, shifted towards our DFT code", "charge": -1, "energy_eV": 1.22}, "agreement": {"on_the_sign": "they agree", "spread_eV": 0.16, "spread_as_percent_of_the_mean_size": 13}}, "explaining_quantities": {"about": "These are for the first supercell, and the charges that came out stable, except those whose energy is only an estimate. Each functional relaxes from the last one's structure, and stops once it's predicted to gain under 8 meV more (16 in r²SCAN, after its first step), so distances may be a few hundredths of an Å off its own minimum, or still the last one's. One k-point can split bonds that should be equal, by as much as 6% for a soft centre in a narrow gap, and so a splitting of that size doesn't show a real distortion. A guest's move off its site may be false too. Orbitals are Kohn–Sham ones at the supercell's one k-point, which misses the band edges, and count from that functional's own valence-band top with no correction for the cell's charge, so they aren't transition levels. The nearest atoms needn't all be bonded.", "host_band_edges_on_r²SCAN's_structure_with_the_mean_potentials_aligned": {"r²SCAN": {"valence_band_top_eV": 0.0, "conduction_band_bottom_eV": 1.89}, "HSE06": {"valence_band_top_eV": -0.26, "conduction_band_bottom_eV": 2.03}}, "host_static_permittivity_in_r²SCAN_principal_values": [10.9, 10.9, 10.9], "r²SCAN": {"moments_and_shares": "within VASP's atomic spheres", "nearest_atoms_of_the_replaced_atom_Å": {"P": [2.36, 2.36, 2.36, 2.36]}, "by_charge": {"0": {"nearest_atoms_Å": {"P": [2.67, 2.68, 2.68, 2.68]}, "guest_off_its_site_Å": 0.32, "largest_move_of_a_host_atom_Å": 0.64, "percent_of_the_trapped_carrier_on_the_guest": 9}, "-1": {"nearest_atoms_Å": {"P": [2.66, 2.66, 2.66, 2.66]}, "guest_off_its_site_Å": 0.04, "largest_move_of_a_host_atom_Å": 0.32, "the_cell's_moment_μB": 0, "highest_filled_orbital": {"eV": -0.11, "percent_on_the_guest": 8}, "lowest_empty_orbital": {"eV": 2.17, "percent_on_the_guest": 2}}}}, "HSE06": {"moments_and_shares": "Hirshfeld's and Voronoi's, in our DFT code", "nearest_atoms_of_the_replaced_atom_Å": {"P": [2.36, 2.36, 2.36, 2.36]}, "by_charge": {"0": {"nearest_atoms_Å": {"P": [2.66, 2.67, 2.67, 2.7]}, "guest_off_its_site_Å": 0.33, "largest_move_of_a_host_atom_Å": 0.67, "the_cell's_moment_μB": 1, "moment_on_the_guest_μB": 0.09, "highest_filled_orbital": {"eV": -0.31, "percent_on_the_guest": 7}, "lowest_empty_orbital": {"eV": 0.54, "percent_on_the_guest": 8}}, "-1": {"nearest_atoms_Å": {"P": [2.64, 2.64, 2.65, 2.65]}, "guest_off_its_site_Å": 0.04, "largest_move_of_a_host_atom_Å": 0.3, "the_cell's_moment_μB": 0, "highest_filled_orbital": {"eV": -0.21, "percent_on_the_guest": 7}, "lowest_empty_orbital": {"eV": 2.59, "percent_on_the_guest": 2}}}}, "DD-RSH-CAM": {"moments_and_shares": "Hirshfeld's and Voronoi's, in our DFT code", "nearest_atoms_of_the_replaced_atom_Å": {"P": [2.35, 2.35, 2.35, 2.35]}, "by_charge": {"0": {"nearest_atoms_Å": {"P": [2.66, 2.67, 2.67, 2.7]}, "guest_off_its_site_Å": 0.35, "largest_move_of_a_host_atom_Å": 0.69, "the_cell's_moment_μB": 1, "moment_on_the_guest_μB": 0.08, "highest_filled_orbital": {"eV": -0.29, "percent_on_the_guest": 7}, "lowest_empty_orbital": {"eV": 0.68, "percent_on_the_guest": 8}}, "-1": {"nearest_atoms_Å": {"P": [2.64, 2.64, 2.65, 2.65]}, "guest_off_its_site_Å": 0.04, "largest_move_of_a_host_atom_Å": 0.31, "the_cell's_moment_μB": 0, "highest_filled_orbital": {"eV": -0.19, "percent_on_the_guest": 7}, "lowest_empty_orbital": {"eV": 2.71, "percent_on_the_guest": 2}}}}}, "structure": {"host": {"relaxed_in": "r²SCAN", "relaxed_by": "our DFT code", "cell": {"a": 5.459}, "sites": [["Ga", "3c", 0, 0.5, 0.5], ["Al", "1a", 0, 0, 0], ["P", "4e", 0.25, 0.25, 0.25]], "starting_structure": "an ordered model of a disordered alloy, made by putting other elements into a structure from the Materials Project or the Crystallography Open Database and relaxing it with the learned potential PET-OMat"}, "defect_in_r²SCAN": {"supercell_vectors_Å": [[-5.459, -5.459, 5.459], [-5.459, 5.459, 5.459], [-5.459, 0.0, -10.919]], "the_16_nearest_atoms_from_the_guest_by_charge_Å": {"0": [["P", 1.66, 1.28, 1.66], ["P", -1.26, -1.69, 1.65], ["P", 1.65, -1.68, -1.28], ["P", -1.54, 1.54, -1.57], ["Ga", -2.64, 2.64, 0.22], ["Ga", 0.25, 2.63, -2.65], ["Ga", -2.63, -0.25, -2.65], ["Ga", -2.55, -0.25, 2.92], ["Ga", 0.22, 2.56, 2.94], ["Ga", 2.95, -0.24, -2.54], ["Ga", 2.95, 2.55, 0.21], ["Ga", -2.55, -2.97, 0.21], ["Ga", 0.22, -2.96, -2.57], ["Ga", 2.93, -0.19, 2.92], ["Ga", 2.94, -2.96, 0.16], ["Ga", 0.18, -2.97, 2.94]], "-1": [["P", 1.55, 1.51, 1.54], ["P", -1.54, 1.5, -1.56], ["P", -1.51, -1.59, 1.5], ["P", 1.51, -1.58, -1.52], ["Ga", -2.76, -0.08, 2.73], ["Ga", 0.03, 2.74, 2.76], ["Ga", -2.76, 2.74, -0.04], ["Ga", 2.76, -0.08, -2.75], ["Ga", 2.78, 2.74, 0.01], ["Ga", -0.02, 2.74, -2.79], ["Ga", 2.78, -0.02, 2.76], ["Ga", -2.76, -0.02, -2.79], ["Ga", -0.02, -2.83, 2.76], ["Ga", -2.77, -2.83, 0.01], ["Ga", 2.77, -2.82, -0.04], ["Ga", 0.03, -2.82, -2.79]]}}}, "notes": {"on all the methods": ["Charges from +3 to −1 were calculated, in a supercell of 48 atoms whose images lie 9.5 Å apart. There, at one mean-value k-point, away from Γ, VASP relaxed 49 defect structures with PBEsol, and then, with r²SCAN, the best at each charge that the defect held. A relaxation stops, often at its first step in the second functional, once it is predicted to gain under 4 meV more in the first or 8 meV in the second (16 after its first step), and that gain is counted. One that runs out of steps may have up to 50 meV left. The size correction (after Kumagai and Oba) uses a static permittivity of 10.9. Of the structures in PBEsol, 28 began from random distortions, at charges of +1, 0 and −1. Where PBEsol left other forms near the best there, the lowest few were relaxed in r²SCAN too. Last, two in PBEsol began from the best structure of a nearby charge. That stage found no clearly lower state that is counted.", "Only the nearest neighbours are listed, so longer bonds may be left out.", "Every value leaves out spin–orbit coupling, which in r²SCAN narrows the host's gap by 0.02 eV (1%).", "The host was relaxed with its symmetry kept. On a coarser k-mesh that both codes took, VASP's gap with the supercell's PAW files differs from our DFT code's in HSE06 by +0.000 eV (+0.0%), and in DD-RSH-CAM by +0.007 eV (+0.3%).", "DD-RSH-CAM's share of exact exchange comes from the electronic permittivity in r²SCAN, and wasn't made self-consistent. Fitted to the screening in the random-phase approximation on r²SCAN's bands, its inverse range is 1.25 Å⁻¹.", "The search can still miss a lower structure. In 91 settled defects of a random sample, twelve further random starting structures at each charge that they held lowered the least energy at some Fermi level by over 0.1 eV in 11, in r²SCAN's first supercell. The median of those falls was 0.4 eV (17% of the gap), and the largest 1.9 eV. Counting unstable charges too, 27 of 424 states fell by over 0.1 eV. This record's values include no such further random structures.", "To scale any error here, 0.1 eV is 4.4% of this crystal's gap in HSE06. The tests and other runs of ours that the methods' notes cite mostly used earlier builds of the programs."], "on r²SCAN": ["Aligned by the mean electrostatic potential, HSE06's valence-band top lies 0.26 eV below r²SCAN's, and its conduction-band bottom 0.14 eV above r²SCAN's, whose gap is 1.89 eV with the supercell's settings. Unless it is said below, a deep level stays put while those edges move, so its depth changes by that edge's shift.", "With r²SCAN, VASP also relaxed the states that are stable or nearly so in a larger supercell, of 96 atoms whose images lie 13.4 Å apart, and corrected them likewise. That changed their energies by +0.08 eV at 0 with the hole trapped and +0.11 eV at −1. One more state was run in that cell, but at a charge of +1, a carrier that was held in the first cell didn't stay localised there by our test, which can be too strict, so its energy is less sure. One more state was run in that cell, but at a charge of 0 in a form that isn't r²SCAN's stable one, a carrier that was held in the first cell didn't stay localised there by our test, which can be too strict, so its energy is less sure. The results include those changes, while the structures are the first cell's. Any other charge takes the change of the nearest one that was repeated without a trapped carrier. Counting from the valence-band top, the first cell alone gave (0/−1) at 0.39 eV. A still larger cell might move the formation energy by up to as much again, either way.", "At the level (0/−1) the hole is localised on a single P (one with 1 Ca and 3 Ga neighbours). Its energy is taken from the orbital that it empties, in the distorted cell with that orbital filled, since r²SCAN would spread it out, and moves with the valence-band top from r²SCAN to HSE06. It isn't known whether the defect can turn positive, since no starting structure put a second hole into the first one's distortion.", "At a charge of −1, it has 4 P at 2.66 Å, where Al had 4 P at 2.36 Å. At a charge of 0 the defect has the localised hole. 46% of its orbital is on one P, with 9% on one Ca nearby. The P's 3 bonds to Ga, of 2.31 Å, lengthen by 0.05 Å, and its bond to Ca, of 2.66 Å, lengthens by 0.02 Å. The P moves 0.24 Å relative to those neighbours.", "These energies put the crystal 3 meV per atom above its competing phases of other formulas, which is within the functional's error, so it is taken as level with them, which narrows the chemical potentials' range or fixes them.", "The following capture's numbers are only for information, and aren't settled, since the carrier is loosely trapped, and in an earlier test in GaN such a one's emission came out 0.8 eV too low, or 23% of its gap. At a charge of 0 the defect can capture an electron from the conduction-band bottom, which frees 1.86 eV. The atoms then move, by 3.3 amu^½ Å in mass-weighted distance, and give 0.29 eV to phonons, so the emission peaks at 1.57 eV. That relaxation includes its change of +0.07 eV from the first supercell to the larger one in r²SCAN. By the forces that set off that motion, the phonons' mean energy is 26 meV, and so the Huang–Rhys factor is 11. That makes the band 0.20 eV wide at half its height in the cold, and 0.30 eV at 300 K. The two states' parabolas cross 2.1 eV up, which is the classical barrier to capture without light. Any error in HSE06's gap passes into these energies.", "These numbers aren't settled, and are only for information. With the Fermi level at the valence-band top, the formation energy came out at 3.17 eV at a charge of +1.", "The supercell's shape and volume were held, and the strain around this Ca reaches its images, so the formation energies may be too high or too low.", "At a charge of +2, where it isn't stable, the last carriers may be the band's own, which only so small a cell holds near the defect. In GaN, two holes that spread as far over their neighbours as this one still came out about 0.2 eV too deep, or 6% of its gap, in the larger supercell.", "The chemical potentials rest on energies at 0 K in r²SCAN, by our DFT code, of the elements, the host and any competing phases, each relaxed within its symmetry and searched for lower magnetic states in small cells. Those phases were picked from lists of known and predicted crystals by earlier calculations and learned potentials' estimates, so one may have been missed. Unmeasured cells that seem to be only the host with a little of the guest weren't counted."], "on HSE06": ["Our DFT code then relaxed the perfect cell and five of the defect's structures in HSE06, on the same lattice. The perfect cell's atoms hardly moved. The valence-band top and the gap of 2.29 eV are HSE06's by our DFT code for the crystal's own cell, whose atoms were relaxed likewise, but on a k-mesh and with its symmetry kept. That hardly changed the gap.", "At each structure's end our DFT code searched for a lower electronic state, with the net spin free. The atoms were held in that search, so it can miss a state that is lower only once they have moved. For the states that count it found none more than 0.03 eV lower.", "With r²SCAN, VASP also relaxed the states that are stable or nearly so in a larger supercell, of 96 atoms whose images lie 13.4 Å apart, and corrected them likewise. That changed their energies by +0.08 eV at 0 and +0.11 eV at −1. One more state was run in that cell, but at a charge of +1, a carrier that was held in the first cell didn't stay localised there by our test, which can be too strict, so its energy is less sure. One more state was run in that cell, but at a charge of 0 in a form that isn't r²SCAN's stable one, a carrier that was held in the first cell didn't stay localised there by our test, which can be too strict, so its energy is less sure. HSE06 wasn't run in that cell, and its energies at those charges are given the same changes. Any other charge takes the change of the nearest one that was repeated without a trapped carrier. Where its own hole is spread and not trapped, that state takes the change of the one without it.", "As the Fermi level rises through the gap, the defect's charge goes from 0 to −1. (0/−1) lies 0.29 eV above the valence-band top and 2.00 eV below the conduction-band bottom. No positive state was found to be stable in the gap (but no starting structure put a second hole into the first one's distortion).", "Counting from the valence-band top, the study from r²SCAN's energies, in the same gap, has (0/−1) at 0.42 eV. That study's energy at a charge of 0 isn't plain r²SCAN's, whose self-interaction tends to spread a carrier. The trapped hole's energy is taken from its orbital, as calculated in the same structure without that carrier.", "At a charge of −1, it has 4 P at 2.64 Å, where Al had 4 P at 2.36 Å. At a charge of 0, with one unpaired electron and 50% of the atoms' spin on one P, it has 4 P at 2.66 to 2.70 Å, where Al had 4 P at 2.36 Å, and lies 0.3 Å off the site.", "The defect's own relaxation in HSE06 gained 0.01 eV at +2, 0.08 eV at +1, 0.01 eV at 0 and 0.00 eV at −1. With self-interaction taken out, the study in r²SCAN traps a hole 0.42 eV from the valence-band top, at a charge of 0. Methods can differ by half an eV or more on such a carrier, even on one structure.", "At a charge of 0 the defect can capture an electron from the conduction-band bottom, which frees 2.00 eV. The atoms then move, by 3.6 amu^½ Å in mass-weighted distance, and give 0.32 eV to phonons, so the emission peaks at 1.68 eV. That relaxation includes its change of +0.07 eV from the first supercell to the larger one in r²SCAN. By the forces that set off that motion, the phonons' mean energy is 27 meV, and so the Huang–Rhys factor is 12. That makes the band 0.22 eV wide at half its height in the cold, and 0.32 eV at 300 K. The two states' parabolas cross 2.2 eV up, which is the classical barrier to capture without light. Any error in HSE06's gap passes into these energies. Stiff modes rule the phonons' mean energy, so the Huang–Rhys factor is a lower bound. This hybrid's light, as it's calculated here, wasn't checked against measurement. In r²SCAN a carrier at a charge of 0 didn't stay localised in the larger supercell. The hybrid wasn't run there, so the first cell's small size may be what holds its own, and this capture's numbers are less sure.", "The search can miss holes that are trapped on separate anions, and the hybrid was given a further start for them only where its notes say so, on one choice of atoms. So a state with several holes may lie lower than any here, by some tenths of an eV or more, which would move or add levels on the valence band's side."], "on DD-RSH-CAM": ["Our DFT code then relaxed the perfect cell and five of the defect's structures in DD-RSH-CAM, on the same lattice. The perfect cell's atoms moved by up to 0.01 Å, which gained 0.01 eV, and the defect's structures were given the same moves beforehand. The valence-band top and the gap of 2.38 eV are DD-RSH-CAM's by our DFT code for the crystal's own cell, whose atoms were relaxed likewise, but on a k-mesh and with its symmetry kept. That widened the gap by 0.01 eV. DD-RSH-CAM's share of exact exchange falls from 100% at short range to 11% at long range, which is the inverse of the crystal's electronic permittivity, and is half way between at 0.4 Å.", "At each structure's end our DFT code searched for a lower electronic state, with the net spin free. The atoms were held in that search, so it can miss a state that is lower only once they have moved. For the states that count it found none more than 0.03 eV lower.", "With r²SCAN, VASP also relaxed the states that are stable or nearly so in a larger supercell, of 96 atoms whose images lie 13.4 Å apart, and corrected them likewise. That changed their energies by +0.08 eV at 0 and +0.11 eV at −1. One more state was run in that cell, but at a charge of +1, a carrier that was held in the first cell didn't stay localised there by our test, which can be too strict, so its energy is less sure. One more state was run in that cell, but at a charge of 0 in a form that isn't r²SCAN's stable one, a carrier that was held in the first cell didn't stay localised there by our test, which can be too strict, so its energy is less sure. DD-RSH-CAM wasn't run in that cell, and its energies at those charges are given the same changes. Any other charge takes the change of the nearest one that was repeated without a trapped carrier. Where its own hole is spread and not trapped, that state takes the change of the one without it.", "No positive state was found to be stable in the gap (but no starting structure put a second hole into the first one's distortion).", "Counting from the valence-band top, the study from r²SCAN's energies, in HSE06's gap of 2.3 eV, has (0/−1) at 0.42 eV. That puts (0/−1) 1.86 eV below HSE06's conduction-band bottom. That study's energy at a charge of 0 isn't plain r²SCAN's, whose self-interaction tends to spread a carrier. The trapped hole's energy is taken from its orbital, as calculated in the same structure without that carrier.", "At a charge of −1, it has 4 P at 2.64 Å, where Al had 4 P at 2.35 Å. At a charge of 0, with one unpaired electron and 49% of the atoms' spin on one P, it has 4 P at 2.66 to 2.70 Å, where Al had 4 P at 2.35 Å, and lies 0.3 Å off the site.", "The defect's own relaxation in DD-RSH-CAM gained 0.01 eV at +2, 0.07 eV at +1, 0.01 eV at 0 and 0.01 eV at −1. With self-interaction taken out, the study in r²SCAN traps a hole 0.42 eV from the valence-band top, at a charge of 0. Methods can differ by half an eV or more on such a carrier, even on one structure.", "That relaxation includes its change of +0.07 eV from the first supercell to the larger one in r²SCAN. By the forces that set off that motion, the phonons' mean energy is 27 meV, and so the Huang–Rhys factor is 12. That makes the band 0.21 eV wide at half its height in the cold, and 0.31 eV at 300 K. The two states' parabolas cross 2.3 eV up, which is the classical barrier to capture without light. Any error in DD-RSH-CAM's gap passes into these energies. Stiff modes rule the phonons' mean energy, so the Huang–Rhys factor is a lower bound. This hybrid's light, as it's calculated here, wasn't checked against measurement. In r²SCAN a carrier at a charge of 0 didn't stay localised in the larger supercell. The hybrid wasn't run there, so the first cell's small size may be what holds its own, and this capture's numbers are less sure.", "The search can miss holes that are trapped on separate anions, and the hybrid was given a further start for them only where its notes say so, on one choice of atoms. So a state with several holes may lie lower than any here, by some tenths of an eV or more, which would move or add levels on the valence band's side."]}, "run_times": ["HSE06 single point, with a search for lower states, in our DFT code, 2 runs (48 atoms): 50 to 96 s each on 8 vCPUs (AMD EPYC, Intel Xeon).", "HSE06 relaxation, with a search for lower states, in our DFT code, 6 runs (48 atoms): 35 to 1,277 s each on 8 vCPUs (AMD EPYC, Intel Xeon).", "HSE06 band edges of the host in our DFT code (8 atoms): 6 s on 16 vCPUs (AMD EPYC).", "HSE06 relaxation of the host's own cell in our DFT code (8 atoms): 9 s on 8 vCPUs (AMD EPYC).", "HSE06 band edges of the host in our DFT code (8 atoms): 7 s on 8 vCPUs (AMD EPYC).", "DD-RSH-CAM single point, with a search for lower states, in our DFT code, 2 runs (48 atoms): 49 to 88 s each on 8 vCPUs (AMD EPYC).", "DD-RSH-CAM relaxation, with a search for lower states, in our DFT code, 6 runs (48 atoms): 55 to 678 s each on 8 vCPUs (AMD EPYC, Intel Xeon).", "DD-RSH-CAM band edges of the host in our DFT code (8 atoms): 7 s on 16 vCPUs (AMD EPYC).", "DD-RSH-CAM relaxation of the host's own cell in our DFT code (8 atoms): 35 s on 8 vCPUs (Intel Xeon).", "DD-RSH-CAM band edges of the host in our DFT code (8 atoms): 15 s on 8 vCPUs (AMD EPYC).", "HSE06 single point of a reference in our DFT code, 2 runs (1 atoms): 11 to 12 s each on 8 vCPUs (AMD EPYC).", "r²SCAN single point, with a search for lower states, in our DFT code, 3 runs (48 atoms): 29 to 47 s each on 8 vCPUs (Intel Xeon).", "r²SCAN single point of a reference in our DFT code, 2 runs (1 atoms): 4 to 7 s each on 8 vCPUs (AMD EPYC, Intel Xeon)."]}